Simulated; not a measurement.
{"formula": "Rb3NiO3", "space_group": "C2/m", "property": "altermagnetism and spin splitting", "method": {"name": "r²SCAN+U (U = 2.4 eV on Ni)", "program": "dft", "known_error": "Its classing of a given order agreed with a second analysis for all 137 antiferromagnets in our tests, so it is as sure as the calculated order and structure."}, "notes": ["These values belong to the calculated collinear order, which may well not be the real one, and another order would have others.", "The remaining notes are on the crystal's structure and ground state.", "In our tests on oxides, the gap in r²SCAN with a U missed measured ones by 0.5 eV on average, and was about as often too wide as too narrow.", "r²SCAN+U can choose the wrong magnetic order, or give one to a crystal that really has none."], "values": {"is_altermagnet": false, "largest_spin_moment_within_a_sphere_μB": 1.84}, "structure": {"cell": {"a": 7.482, "b": 11.328, "c": 6.682, "beta": 103.17}, "sites": [["Rb", "4g", 0, 0.1846, 0], ["Rb", "4h", 0, 0.2581, 0.5], ["Rb", "4i", 0.3742, 0, 0.1597], ["Ni", "4i", 0.1688, 0, 0.6455], ["O", "4i", 0.0905, 0, 0.3495], ["O", "8j", 0.2132, 0.3682, 0.2337]], "relaxed_in": "r²SCAN+U (U = 2.4 eV on Ni)", "starting_structure": "a guess, made by putting other elements into another crystal's structure, and relaxing or resizing it with learned potentials"}, "ground_state": {"method": "r²SCAN+U", "program": "dft", "energy_above_hull_meV_per_atom": 0, "magnetic_order": "antiferromagnetic"}, "notes_on_the_results": {"notes": ["In the calculated order, spins are parallel out to 5.72 Å, and opposed in all of the Ni–Ni pairs at 5.85 Å and in all at 6.03 Å. The real crystal's pattern can be another.", "It isn't an altermagnet, since a translation takes one spin's atoms to the other's, which makes the two spins' bands the same at every k-point. None of the orders that were searched is one."]}}